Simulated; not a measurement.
{"formula": "Hf4Ga3Al", "space_group": "Pmm2", "property": "relaxed structure and formation energy", "method": {"name": "r²SCAN", "program": "dft", "known_error": "On alloys and other crystals with few anions or none in our tests, it missed measured formation enthalpies by 0.05 eV per atom and volumes by 1.5% on average. Its competing phases and elements may have used any of our builds. Put on one zero, their energies agreed within 0.13 meV per atom in nine of ten, but about one magnetic run in fifty ended in another state."}, "notes": ["A learned potential took the relaxation's first steps, and DFT finished it. No distortion of lower symmetry was looked for, except any that an order of spins or orbitals brings, so the crystal may be unstable against one.", "The values with spin–orbit coupling rest on a further run, with no atom moved. All the others leave it out.", "The hull is built from a list of measured and predicted phases of these elements, in the same method. Most of those were relaxed by a learned potential and then loosely by DFT, which in a few left the potential's cell as it was.", "In our tests the cohesive energies of 22 transition metals missed by 0.4 eV per atom on average, and a compound carries its elements' errors in proportion.", "The states at the Fermi level are averaged over about 0.1 eV.", "A label such as Hf1 counts that element's sites, in the structure's order.", "The formation energy is relative to hcp Hf, α-Ga and fcc Al.", "Our list of phases has no other structure of this formula, so none was compared."], "structure": {"cell": {"a": 3.793, "b": 3.893, "c": 10.103}, "sites": [["Hf", "1a", 0, 0, 0], ["Hf", "1b", 0, 0.5, 0.4977], ["Hf", "1c", 0.5, 0, 0.7098], ["Hf", "1d", 0.5, 0.5, 0.2112], ["Ga", "1a", 0, 0, 0.2747], ["Ga", "1b", 0, 0.5, 0.7721], ["Ga", "1c", 0.5, 0, 0.4363], ["Al", "1d", 0.5, 0.5, 0.9329]], "relaxed_in": "r²SCAN", "before_relaxation": {"source": "a calculated one from the Alexandria database", "space_group": "Pmm2", "cell": {"a": 3.827, "b": 3.897, "c": 10.167}, "sites": [["Hf", "1a", 0, 0, 0], ["Hf", "1b", 0, 0.5, 0.498], ["Hf", "1c", 0.5, 0, 0.709], ["Hf", "1d", 0.5, 0.5, 0.2101], ["Ga", "1a", 0, 0, 0.2739], ["Ga", "1b", 0, 0.5, 0.772], ["Ga", "1c", 0.5, 0, 0.436], ["Al", "1d", 0.5, 0.5, 0.9328]]}}, "values": {"formation_energy_eV_per_atom": -0.55, "energy_above_hull_meV_per_atom": 22, "cohesive_energy_eV_per_atom": 5.24, "band_gap_eV": 0.0, "states_at_fermi_level_per_eV_per_atom": 0.48, "unenhanced_sommerfeld_coefficient_mJ_per_K2_per_mol_of_atoms": 1.13, "density_g_per_cm3": 10.58, "volume_Å3_per_atom": 18.65, "magnetic_order": "none", "formation_energy_with_spin_orbit_eV_per_atom": -0.55, "band_gap_with_spin_orbit_eV": 0.0, "states_at_fermi_level_with_spin_orbit_per_eV_per_atom": 0.49, "dimensions_of_bonding": 3, "is_polar": true, "nearest_neighbours_Å": {"Ga–Al": 2.5, "Ga–Ga": 2.5, "Hf–Ga": 2.76}, "neighbours": {"Hf1": "3 Ga (1 at 2.78 and 2 at 3.01 Å), 4 Al at 2.80 Å and 10 Hf at 3.46 to 3.89 Å", "Hf2": "7 Ga (1 at 2.77, 4 at 2.79 and 2 at 2.98 Å) and 6 Hf at 3.46 Å", "Hf3": "5 Ga (1 at 2.76 and 4 at 2.79 Å), 2 Al at 2.98 Å and 6 Hf (4 at 3.46 and 2 at 3.49 Å)", "Hf4": "6 Ga (4 at 2.79 and 2 at 2.99 Å), 1 Al at 2.81 Å and 10 Hf (6 at 3.46, 2 at 3.79 and 2 at 3.89 Å)", "Ga1 and Ga3": "2 Ga at 2.50 Å (99° apart) and 7 Hf at 2.76 to 2.99 Å", "Ga2": "2 Al at 2.50 Å (99° apart) and 7 Hf (1 at 2.77, 4 at 2.79 and 2 at 3.01 Å)", "Al": "2 Ga at 2.50 Å (99° apart) and 7 Hf (4 at 2.80, 1 at 2.81 and 2 at 2.98 Å)"}, "shortest_distances_of_other_pairs_Å": {"Al–Al": 3.79}, "lowest_mixture_of_other_formulas": [{"formula": "HfGa", "space_group": "I4_1/amd", "share_of_atoms": 0.75, "formation_energy_eV_per_atom": -0.604, "structure_is_by_analogy": true}, {"formula": "Hf6Al7", "space_group": "R-3m", "share_of_atoms": 0.163, "formation_energy_eV_per_atom": -0.489, "structure_is_from": "Alexandria"}, {"formula": "Hf4Al3", "space_group": "P6/mmm", "share_of_atoms": 0.087, "formation_energy_eV_per_atom": -0.446, "structure_is_from": "the Materials Project"}], "energy_above_that_mixture_meV_per_atom": 22}, "notes_on_the_results": {"notes": ["The HfGa in the mixture lies 29 meV per atom below a measured form, which is in space group Pbcm (COD 1522450).", "No lower state came from starting with parallel spins."]}, "run_times": {"relaxation_and_ground_state": ["The learned potential PET-MAD, first guess at the structure, which DFT may not use (8 atoms): 12 s on 4 vCPUs (Intel Xeon).", "r²SCAN single point, 5 runs (8 atoms): from 14 s (240 k-points, light settings) to 39 s (616 k-points) on 4 vCPUs (AMD EPYC), summing to 2.2 min.", "r²SCAN relaxation, 2 runs (8 atoms): 18 s (270 k-points, 8 steps) and 29 s (616 k-points, 4 steps) on 16 vCPUs (AMD EPYC).", "r²SCAN single point with band energies (8 atoms, 288 k-points, bands at 282 k-points): 22 s on 16 vCPUs (AMD EPYC).", "r²SCAN single point with density of states (8 atoms, 120 k-points, 960-point k-mesh for the density of states): 37 s on 4 vCPUs (AMD EPYC).", "r²SCAN+SOC single point with density of states (8 atoms, 120 k-points, 960-point k-mesh for the density of states): 38 s on 16 vCPUs (AMD EPYC).", "Together these used 41 vCPU-minutes."]}}